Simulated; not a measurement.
{"formula": "C8H16BrCoN4O5", "space_group": "P2_1/m", "property": "Bader charges", "method": {"name": "r²SCAN+rVV10, with Bader's analysis of the density", "program": "our DFT code", "known_error": "In our tests on over 100 crystals, our DFT code's and VASP's mean charges of an element differed by 0.01 e in the median, and by about 0.3 e at most, in perchlorates, where our DFT code's match a calculation with all the electrons."}, "notes": ["Sites are numbered by element in the order of the structure's list, and are given only where an element's atoms differ by 0.05 e or more.", "A Bader charge is not an oxidation state: in a salt it's usually smaller, and in an alloy it also counts how the atoms share the space.", "Our own script averages the atoms' charges, and gives any maximum of the density on a bond between two like atoms of a non-metal or metalloid to those atoms."], "caution": "The crystal's structure or ground state is in some doubt; see the notes after the results.", "values": {"mean_charges_e": {"N": -0.62, "H": 0.21, "Co": 1.28, "C": 0.3, "O": -0.82, "Br": -0.49}, "charges_of_unlike_sites_e": {"H1": 0.65, "H2": 0.65, "H3": 0.07, "H4": 0.07, "H5": 0.06, "H6": 0.06, "H7": 0.07, "H8": 0.08, "C1": 0.64, "C2": -0.02, "C3": 0.6, "C4": -0.03, "O1": -1.19, "O2": -0.74, "O3": -0.72}, "mean_basin_volumes_Å3": {"N": 9.7, "H": 5.2, "Co": 7.7, "C": 9.3, "O": 15.2, "Br": 38.8}}, "structure": {"cell": {"a": 7.432, "b": 8.656, "c": 10.565, "beta": 93.25}, "sites": [["N", "4f", 0.0297, 0.1072, 0.2937], ["N", "4f", 0.1961, 0.6067, 0.936], ["H", "4f", 0.0665, 0.0592, 0.7998], ["H", "4f", 0.1408, 0.1588, 0.03], ["H", "4f", 0.2269, 0.5489, 0.4621], ["H", "4f", 0.2236, 0.1056, 0.5711], ["H", "4f", 0.3394, 0.6015, 0.2253], ["H", "4f", 0.3931, 0.0988, 0.4606], ["H", "4f", 0.3775, 0.0483, 0.1163], ["H", "4f", 0.4672, 0.1052, 0.8643], ["Co", "2e", 0.9121, 0.25, 0.1788], ["C", "4f", 0.1367, 0.1655, 0.382], ["C", "4f", 0.2509, 0.0743, 0.474], ["C", "4f", 0.2894, 0.6659, 0.0322], ["C", "4f", 0.3896, 0.5753, 0.1325], ["O", "2e", 0.1293, 0.25, 0.0878], ["O", "4f", 0.0163, 0.5474, 0.2823], ["O", "4f", 0.177, 0.0436, 0.9187], ["Br", "2e", 0.6498, 0.25, 0.2973]], "relaxed_in": "r²SCAN+rVV10", "starting_structure": "a measured one from the Crystallography Open Database"}, "ground_state": {"method": "r²SCAN+rVV10", "program": "our DFT code", "energy_above_hull_meV_per_atom": 322, "magnetic_order": "none"}, "notes_on_the_results": {"notes": ["The basins leave out 6% of the cell, where the density is under 0.001 electrons per bohr³.", "The remaining notes are on the crystal's structure and ground state.", "In our tests on crystals of molecules, so narrow a gap in r²SCAN+rVV10 was typically 40 to 50% narrower than HSE06's."]}, "run_times": {"this_property": ["Our DFT code, r²SCAN+rVV10 single point with Bader charges (70 atoms, 60 k-points): 22 s on 16 vCPUs (AMD EPYC)."]}}